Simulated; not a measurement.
{"formula": "As2Se2Cl", "space_group": "P-1", "property": "relaxed structure and formation energy", "method": {"name": "r²SCAN+rVV10", "program": "dft", "known_error": "On crystals of molecules or chains in our tests, it missed measured formation enthalpies by 0.07 eV per atom and volumes by 3% on average. Its competing phases and elements may have used any of our builds. Put on one zero, their energies agreed within 0.13 meV per atom in nine of ten, but about one magnetic run in fifty ended in another state."}, "notes": ["The hull is built from a list of measured and predicted phases of these elements, in the same method. Most of those were relaxed by a learned potential and then loosely by DFT, which in a few left the potential's cell as it was.", "A label such as As1 counts that element's sites, in the structure's order.", "Our list of phases has no other structure of this formula, so none was compared.", "The gap in r²SCAN+rVV10 is typically 20 to 30% too narrow, by our tests."], "structure": {"cell": {"a": 5.543, "b": 6.893, "c": 7.946, "alpha": 79.08, "beta": 78.55, "gamma": 84.08}, "sites": [["As", "2i", 0.0483, 0.1728, 0.4229], ["As", "2i", 0.204, 0.3132, 0.9302], ["Se", "2i", 0.1644, 0.0307, 0.1665], ["Se", "2i", 0.2207, 0.5692, 0.0947], ["Cl", "2i", 0.3473, 0.7275, 0.5801]], "relaxed_in": "r²SCAN+rVV10", "before_relaxation": {"source": "a calculated one from the Alexandria database", "space_group": "P-1", "cell": {"a": 5.701, "b": 7.038, "c": 8.688, "alpha": 75.75, "beta": 80.91, "gamma": 86.28}, "sites": [["As", "2i", 0.0513, 0.1695, 0.4081], ["As", "2i", 0.1833, 0.3105, 0.9534], ["Se", "2i", 0.1117, 0.0218, 0.1828], ["Se", "2i", 0.2209, 0.5636, 0.0948], ["Cl", "2i", 0.3303, 0.7233, 0.5817]]}}, "values": {"formation_energy_eV_per_atom": -0.27, "energy_above_hull_meV_per_atom": 63, "cohesive_energy_eV_per_atom": 2.84, "band_gap_eV": 1.67, "gap_is_direct": false, "least_direct_gap_eV": 1.74, "density_g_per_cm3": 3.91, "volume_Å3_per_atom": 29.15, "magnetic_order": "none", "dimensions_of_bonding": 1, "is_polar": false, "nearest_neighbours_Å": {"As–Cl": 2.23, "As–Se": 2.37}, "neighbours": {"As1": "1 Cl at 2.23 Å, 1 Se at 2.37 Å and 1 As at 2.52 Å", "As2": "3 Se (1 at 2.41, 1 at 2.43 and 1 at 2.44 Å) [AsSe₃ trigonal pyramid]", "Se1": "2 As at 2.37 and 2.43 Å (104° apart)", "Se2": "2 As at 2.41 and 2.44 Å (91° apart)", "Cl": "1 As at 2.23 Å"}, "lowest_mixture_of_other_formulas": [{"formula": "As2Se3", "space_group": "P2_1/c", "share_of_atoms": 0.667, "formation_energy_eV_per_atom": -0.137, "structure_is_from": "the Materials Project"}, {"formula": "AsCl3", "space_group": "P2_12_12_1", "share_of_atoms": 0.267, "formation_energy_eV_per_atom": -0.905, "structure_is_from": "the Materials Project"}, {"formula": "As", "share_of_atoms": 0.067}], "energy_above_that_mixture_meV_per_atom": 63}, "notes_on_the_results": {"notes": ["DFT reaches this structure both by itself and after a learned potential has taken the relaxation's first steps. No distortion of lower symmetry was looked for, except any that an order of spins or orbitals brings, so the crystal may be unstable against one.", "Through its 1 Se and 1 Cl, As1 shares a corner with 1 As (As–Se–As 104°). Through its 3 Se, As2 shares an edge with 1 As, and a corner with 1 As (As–Se–As 104°).", "The strongest bonds, judged by their lengths, form chains, and the shortest contact between those is Se–Se at 3.29 Å.", "The formation energy is relative to grey As, trigonal Se and Cl₂ molecules.", "No moments survive from a start with parallel spins.", "The band gap is indirect, from a point near k = (0.45, 0.44, 0.49) to the zone-boundary point k = (0.5, 0, 0). The least direct gap lies at the zone-boundary point k = (0.5, 0, 0). Here k is in the reciprocal axes of the conventional cell."]}, "run_times": {"relaxation_and_ground_state": ["The learned potential PET-MAD, first guess at the structure, which DFT may not use (10 atoms): 15 s on 4 vCPUs (Intel Xeon).", "r²SCAN+rVV10 single point, 2 runs (10 atoms, spin-polarised): 6 s (32 k-points) and 9 s (36 k-points) on 16 vCPUs.", "r²SCAN+rVV10 relaxation, 5 runs (10 atoms): from 5 s (36 k-points, 2 steps) to 36 s (144 k-points, 10 steps) on 16 vCPUs, summing to 79 s.", "r²SCAN+rVV10 single point with band energies, 3 runs (10 atoms, 36 k-points): from 4 s (bands at 30 k-points) to 15 s (bands at 129 k-points) on 16 vCPUs (Intel Xeon), summing to 25 s.", "Together these used 33 vCPU-minutes."]}}